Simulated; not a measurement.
{"formula": "Mn2SiO4", "space_group": "P2_12_12_1", "property": "the elastic constants, and the bulk, shear and Young's moduli", "method": {"name": "small strains, starting from the crystal as relaxed in RPBE", "program": "our DFT code", "run_in": "RPBE", "as_run": ["Our DFT code strained the relaxed crystal, in RPBE."], "by_quantity": ["bulk modulus: RPBE, Hill's mean"], "in_general": "The cell is strained slightly along each independent direction, its atoms are relaxed, and the elastic constants are read from the stresses, in the ground state's own method and magnetic order. The moduli are Hill's means for a dense polycrystal at 0 K. They say how a perfect crystal gives at first, and nothing of when it yields or breaks. Our DFT code, VASP or ABINIT gives the forces and stresses, and our own scripts fit the constants to them. Outside our DFT code they also relax the atoms, and they correct VASP's stress for its cutoff."}, "notes": ["Our DFT code strained the relaxed crystal, in RPBE."], "caution": "Some of these results are doubtful; see the notes after them.", "structure": {"cell": {"a": 5.042, "b": 6.264, "c": 11.289}, "sites": [["Mn", "4a", 0.0211, 0.1818, 0.2169], ["Mn", "4a", 0.024, 0.556, 0.9525], ["Si", "4a", 0.052, 0.5536, 0.6485], ["O", "4a", 0.1611, 0.3547, 0.5639], ["O", "4a", 0.1702, 0.7791, 0.5914], ["O", "4a", 0.2154, 0.5437, 0.7793], ["O", "4a", 0.2294, 0.9548, 0.332]], "relaxed_in": "RPBE", "starting_structure": "a measured one from the Crystallography Open Database"}, "values": {"bulk_modulus_in_GPa": 49, "shear_modulus_in_GPa": 29, "Young's_modulus_in_GPa": 72}, "notes_on_the_results": {"notes": ["Elastic constants in GPa (atoms relaxed under strains of about 1%, x along a and y in the plane of a and b): C₁₁ = 115, C₁₂ = 54.5, C₁₃ = 5.1, C₂₂ = 168, C₂₃ = 44.7, C₃₃ = 51.5, C₄₄ = 21.0, C₅₅ = 26.8, C₆₆ = 31.8.", "A polycrystal, by Hill's mean: bulk modulus 48.6 GPa, shear modulus 28.8 GPa, Young's modulus 72.2 GPa, Poisson's ratio 0.25. The crystal is so anisotropic that the mean is only a rough guide, since Reuss's and Voigt's bounds put the bulk modulus between 36.8 and 60.3 GPa."]}, "run_times": {"this_calculation": ["Our DFT code, RPBE relaxation in a fixed cell for the elastic constants, 7 runs (28 atoms, 60 k-points, spin-polarised): from 64 s (2 steps) to 4.5 min (6 steps) on 16 vCPUs, summing to 20 min."]}}